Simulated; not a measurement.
{"formula": "C7H15ClN2O4", "space_group": "P1", "property": "electric field gradients and quadrupole couplings", "method": {"name": "r²SCAN+rVV10", "program": "dft", "known_error": "In our tests on 74 crystals, 83 quadrupole couplings of various elements lay typically 10% from the measured ones, and within 25% four times in five, though small ones can be far off."}, "notes": ["The gradients are for atoms at rest. Vzz is the tensor's principal value of largest size. A coupling is the size of eQVzz/h, for the isotope's tabulated quadrupole moment Q (Stone, IAEA, INDC(NDS)-0833, 2021). A site's number counts its element's sites in the structure's order.", "Our tests had no ²H, and no ¹⁴N in a molecule. Where water or a CH₃, NH₃ or NH₄ group turns, a measured coupling is an average, and can be far smaller.", "The remaining notes are on the crystal's structure and ground state.", "In a crystal of molecules, the gap in r²SCAN+rVV10 was typically 35 to 45% narrower than by G₀W₀ in our tests."], "caution": "Some of these results are doubtful; see the notes after them.", "values": {"sites": {"C1": {"Vzz_1e21_V_per_m2": 2.6, "asymmetry": 0.5}, "C2": {"Vzz_1e21_V_per_m2": 2.51, "asymmetry": 0.41}, "C3": {"Vzz_1e21_V_per_m2": 1.08, "asymmetry": 0.95}, "C4": {"Vzz_1e21_V_per_m2": 3.52, "asymmetry": 0.27}, "C5": {"Vzz_1e21_V_per_m2": 2.39, "asymmetry": 0.53}, "C6": {"Vzz_1e21_V_per_m2": 3.63, "asymmetry": 0.28}, "C7": {"Vzz_1e21_V_per_m2": -0.88, "asymmetry": 0.97}, "C8": {"Vzz_1e21_V_per_m2": -0.81, "asymmetry": 0.9}, "C9": {"Vzz_1e21_V_per_m2": 2.68, "asymmetry": 0.52}, "C10": {"Vzz_1e21_V_per_m2": 3.71, "asymmetry": 0.26}, "C11": {"Vzz_1e21_V_per_m2": 2.38, "asymmetry": 0.61}, "C12": {"Vzz_1e21_V_per_m2": -0.97, "asymmetry": 0.84}, "C13": {"Vzz_1e21_V_per_m2": 3.62, "asymmetry": 0.12}, "C14": {"Vzz_1e21_V_per_m2": 3.59, "asymmetry": 0.3}, "H1": {"Vzz_1e21_V_per_m2": 2.64, "asymmetry": 0.08, "isotope": "2H", "quadrupole_coupling_size_MHz": 0.183, "highest_NQR_line_MHz": 0.141}, "H2": {"Vzz_1e21_V_per_m2": 2.62, "asymmetry": 0.07, "isotope": "2H", "quadrupole_coupling_size_MHz": 0.181, "highest_NQR_line_MHz": 0.139}, "H3": {"Vzz_1e21_V_per_m2": 2.63, "asymmetry": 0.07, "isotope": "2H", "quadrupole_coupling_size_MHz": 0.182, "highest_NQR_line_MHz": 0.139}, "H4": {"Vzz_1e21_V_per_m2": 2.69, "asymmetry": 0.03, "isotope": "2H", "quadrupole_coupling_size_MHz": 0.186, "highest_NQR_line_MHz": 0.141}, "H5": {"Vzz_1e21_V_per_m2": 2.66, "asymmetry": 0.06, "isotope": "2H", "quadrupole_coupling_size_MHz": 0.184, "highest_NQR_line_MHz": 0.14}, "H6": {"Vzz_1e21_V_per_m2": 3.35, "asymmetry": 0.14, "isotope": "2H", "quadrupole_coupling_size_MHz": 0.231, "highest_NQR_line_MHz": 0.182}, "H7": {"Vzz_1e21_V_per_m2": 2.64, "asymmetry": 0.07, "isotope": "2H", "quadrupole_coupling_size_MHz": 0.182, "highest_NQR_line_MHz": 0.14}, "H8": {"Vzz_1e21_V_per_m2": 2.65, "asymmetry": 0.04, "isotope": "2H", "quadrupole_coupling_size_MHz": 0.183, "highest_NQR_line_MHz": 0.139}, "H9": {"Vzz_1e21_V_per_m2": 2.64, "asymmetry": 0.08, "isotope": "2H", "quadrupole_coupling_size_MHz": 0.182, "highest_NQR_line_MHz": 0.14}, "H10": {"Vzz_1e21_V_per_m2": 2.72, "asymmetry": 0.07, "isotope": "2H", "quadrupole_coupling_size_MHz": 0.188, "highest_NQR_line_MHz": 0.144}, "H11": {"Vzz_1e21_V_per_m2": 2.69, "asymmetry": 0.03, "isotope": "2H", "quadrupole_coupling_size_MHz": 0.186, "highest_NQR_line_MHz": 0.141}, "H12": {"Vzz_1e21_V_per_m2": 2.77, "asymmetry": 0.03, "isotope": "2H", "quadrupole_coupling_size_MHz": 0.191, "highest_NQR_line_MHz": 0.145}, "H13": {"Vzz_1e21_V_per_m2": 2.76, "asymmetry": 0.02, "isotope": "2H", "quadrupole_coupling_size_MHz": 0.191, "highest_NQR_line_MHz": 0.144}, "H14": {"Vzz_1e21_V_per_m2": 2.68, "asymmetry": 0.03, "isotope": "2H", "quadrupole_coupling_size_MHz": 0.185, "highest_NQR_line_MHz": 0.14}, "H15": {"Vzz_1e21_V_per_m2": 2.74, "asymmetry": 0.06, "isotope": "2H", "quadrupole_coupling_size_MHz": 0.19, "highest_NQR_line_MHz": 0.145}, "H16": {"Vzz_1e21_V_per_m2": 2.67, "asymmetry": 0.07, "isotope": "2H", "quadrupole_coupling_size_MHz": 0.184, "highest_NQR_line_MHz": 0.141}, "H17": {"Vzz_1e21_V_per_m2": 2.63, "asymmetry": 0.06, "isotope": "2H", "quadrupole_coupling_size_MHz": 0.182, "highest_NQR_line_MHz": 0.139}, "H18": {"Vzz_1e21_V_per_m2": 2.66, "asymmetry": 0.06, "isotope": "2H", "quadrupole_coupling_size_MHz": 0.184, "highest_NQR_line_MHz": 0.141}, "H19": {"Vzz_1e21_V_per_m2": 2.64, "asymmetry": 0.07, "isotope": "2H", "quadrupole_coupling_size_MHz": 0.183, "highest_NQR_line_MHz": 0.14}, "H20": {"Vzz_1e21_V_per_m2": 2.7, "asymmetry": 0.03, "isotope": "2H", "quadrupole_coupling_size_MHz": 0.187, "highest_NQR_line_MHz": 0.142}, "H21": {"Vzz_1e21_V_per_m2": 2.65, "asymmetry": 0.07, "isotope": "2H", "quadrupole_coupling_size_MHz": 0.183, "highest_NQR_line_MHz": 0.141}, "H22": {"Vzz_1e21_V_per_m2": 2.64, "asymmetry": 0.06, "isotope": "2H", "quadrupole_coupling_size_MHz": 0.182, "highest_NQR_line_MHz": 0.14}, "H23": {"Vzz_1e21_V_per_m2": 2.92, "asymmetry": 0.06, "isotope": "2H", "quadrupole_coupling_size_MHz": 0.202, "highest_NQR_line_MHz": 0.154}, "H24": {"Vzz_1e21_V_per_m2": 2.64, "asymmetry": 0.07, "isotope": "2H", "quadrupole_coupling_size_MHz": 0.182, "highest_NQR_line_MHz": 0.14}, "H25": {"Vzz_1e21_V_per_m2": 2.75, "asymmetry": 0.03, "isotope": "2H", "quadrupole_coupling_size_MHz": 0.19, "highest_NQR_line_MHz": 0.144}, "H26": {"Vzz_1e21_V_per_m2": 1.2, "asymmetry": 0.09, "isotope": "2H", "quadrupole_coupling_size_MHz": 0.083, "highest_NQR_line_MHz": 0.064}, "H27": {"Vzz_1e21_V_per_m2": 2.69, "asymmetry": 0.07, "isotope": "2H", "quadrupole_coupling_size_MHz": 0.186, "highest_NQR_line_MHz": 0.143}, "H28": {"Vzz_1e21_V_per_m2": 2.67, "asymmetry": 0.08, "isotope": "2H", "quadrupole_coupling_size_MHz": 0.184, "highest_NQR_line_MHz": 0.142}, "H29": {"Vzz_1e21_V_per_m2": 0.96, "asymmetry": 0.05, "isotope": "2H", "quadrupole_coupling_size_MHz": 0.066, "highest_NQR_line_MHz": 0.05}, "H30": {"Vzz_1e21_V_per_m2": 2.73, "asymmetry": 0.03, "isotope": "2H", "quadrupole_coupling_size_MHz": 0.189, "highest_NQR_line_MHz": 0.143}, "O1": {"Vzz_1e21_V_per_m2": 19.7, "asymmetry": 0.03, "isotope": "17O", "quadrupole_coupling_size_MHz": 12.2, "highest_NQR_line_MHz": 3.66}, "O2": {"Vzz_1e21_V_per_m2": 19.6, "asymmetry": 0.03, "isotope": "17O", "quadrupole_coupling_size_MHz": 12.1, "highest_NQR_line_MHz": 3.64}, "O3": {"Vzz_1e21_V_per_m2": 19.6, "asymmetry": 0.01, "isotope": "17O", "quadrupole_coupling_size_MHz": 12.1, "highest_NQR_line_MHz": 3.64}, "O4": {"Vzz_1e21_V_per_m2": 19.4, "asymmetry": 0.02, "isotope": "17O", "quadrupole_coupling_size_MHz": 12.0, "highest_NQR_line_MHz": 3.61}, "O5": {"Vzz_1e21_V_per_m2": 19.3, "asymmetry": 0.02, "isotope": "17O", "quadrupole_coupling_size_MHz": 11.9, "highest_NQR_line_MHz": 3.58}, "O6": {"Vzz_1e21_V_per_m2": 19.6, "asymmetry": 0.01, "isotope": "17O", "quadrupole_coupling_size_MHz": 12.1, "highest_NQR_line_MHz": 3.64}, "O7": {"Vzz_1e21_V_per_m2": 19.6, "asymmetry": 0.02, "isotope": "17O", "quadrupole_coupling_size_MHz": 12.2, "highest_NQR_line_MHz": 3.65}, "O8": {"Vzz_1e21_V_per_m2": 19.8, "asymmetry": 0.05, "isotope": "17O", "quadrupole_coupling_size_MHz": 12.3, "highest_NQR_line_MHz": 3.67}, "N1": {"Vzz_1e21_V_per_m2": -4.49, "asymmetry": 0.21, "isotope": "14N", "quadrupole_coupling_size_MHz": 2.22, "highest_NQR_line_MHz": 1.78}, "N2": {"Vzz_1e21_V_per_m2": -9.12, "asymmetry": 0.27, "isotope": "14N", "quadrupole_coupling_size_MHz": 4.51, "highest_NQR_line_MHz": 3.69}, "N3": {"Vzz_1e21_V_per_m2": -3.49, "asymmetry": 0.69, "isotope": "14N", "quadrupole_coupling_size_MHz": 1.72, "highest_NQR_line_MHz": 1.59}, "N4": {"Vzz_1e21_V_per_m2": -9.87, "asymmetry": 0.11, "isotope": "14N", "quadrupole_coupling_size_MHz": 4.88, "highest_NQR_line_MHz": 3.79}, "Cl1": {"Vzz_1e21_V_per_m2": -0.31, "asymmetry": 0.75, "Vzz_axis": "towards a neighbouring O", "isotope": "35Cl", "quadrupole_coupling_size_MHz": 0.613, "highest_NQR_line_MHz": 0.334}, "Cl2": {"Vzz_1e21_V_per_m2": 0.6, "asymmetry": 0.94, "Vzz_axis": "towards a neighbouring O", "isotope": "35Cl", "quadrupole_coupling_size_MHz": 1.18, "highest_NQR_line_MHz": 0.669}}}, "structure": {"cell": {"a": 6.666, "b": 8.561, "c": 8.5, "alpha": 78.76, "beta": 84.92, "gamma": 81.86}, "sites": [["C", "1a", 0, 0, 0], ["C", "1a", 0.0147, 0.1749, 0.1984], ["C", "1a", 0.0719, 0.687, 0.7652], ["C", "1a", 0.0692, 0.0207, 0.3166], ["C", "1a", 0.195, 0.6404, 0.6171], ["C", "1a", 0.271, 0.3714, 0.8063], ["C", "1a", 0.3514, 0.492, 0.6665], ["C", "1a", 0.6133, 0.0554, 0.1954], ["C", "1a", 0.704, 0.1779, 0.0612], ["C", "1a", 0.7651, 0.9061, 0.245], ["C", "1a", 0.8973, 0.5229, 0.5536], ["C", "1a", 0.8965, 0.8588, 0.1014], ["C", "1a", 0.9566, 0.3675, 0.6688], ["C", "1a", 0.968, 0.5483, 0.8683], ["H", "1a", 0.0687, 0.2852, 0.6136], ["H", "1a", 0.13, 0.0468, 0.4223], ["H", "1a", 0.155, 0.2296, 0.1658], ["H", "1a", 0.1773, 0.7254, 0.8367], ["H", "1a", 0.1649, 0.977, 0.0042], ["H", "1a", 0.147, 0.5764, 0.4055], ["H", "1a", 0.1859, 0.9407, 0.2636], ["H", "1a", 0.2797, 0.7392, 0.5612], ["H", "1a", 0.3152, 0.3917, 0.9205], ["H", "1a", 0.3226, 0.2476, 0.7949], ["H", "1a", 0.4017, 0.4358, 0.5624], ["H", "1a", 0.4833, 0.5335, 0.705], ["H", "1a", 0.4842, 0.0151, 0.1515], ["H", "1a", 0.5571, 0.1093, 0.3001], ["H", "1a", 0.6522, 0.3002, 0.0782], ["H", "1a", 0.6577, 0.1642, 0.9452], ["H", "1a", 0.6824, 0.807, 0.3027], ["H", "1a", 0.7753, 0.5959, 0.6104], ["H", "1a", 0.8034, 0.5678, 0.8635], ["H", "1a", 0.7945, 0.8182, 0.0285], ["H", "1a", 0.8217, 0.3073, 0.7072], ["H", "1a", 0.834, 0.494, 0.4503], ["H", "1a", 0.8057, 0.9794, 0.4579], ["H", "1a", 0.9077, 0.2604, 0.254], ["H", "1a", 0.9571, 0.7893, 0.7291], ["H", "1a", 0.9587, 0.807, 0.4274], ["H", "1a", 0.9667, 0.0147, 0.8739], ["H", "1a", 1.0016, 0.5319, 0.9943], ["H", "1a", 0.9976, 0.2956, 0.9143], ["H", "1a", 1.0101, 0.757, 0.1418], ["O", "1a", 0.3215, 0.4537, 0.2333], ["O", "1a", 0.3117, 0.0416, 0.635], ["O", "1a", 0.3843, 0.7207, 0.223], ["O", "1a", 0.4701, 0.5971, -0.0049], ["O", "1a", 0.5119, 0.9588, 0.8596], ["O", "1a", 0.5819, 0.8296, 0.634], ["O", "1a", 0.6601, 0.5133, 0.2258], ["O", "1a", 0.6541, 0.0953, 0.6146], ["N", "1a", 0.0447, 0.3916, 0.8179], ["N", "1a", 0.0601, 0.6214, 0.4949], ["N", "1a", 0.8961, 0.9281, 0.3727], ["N", "1a", 0.9275, 0.1549, 0.0504], ["Cl", "1a", 0.4597, 0.5716, 0.1686], ["Cl", "1a", 0.5135, 0.9804, 0.6872]], "relaxed_in": "r²SCAN+rVV10", "starting_structure": "a measured one from the Crystallography Open Database"}, "ground_state": {"method": "r²SCAN+rVV10", "program": "dft", "energy_above_hull_meV_per_atom": 457, "magnetic_order": "none"}, "notes_on_the_results": {"notes": ["By Löwdin's projections, Cl1's p orbital along the axis of Vzz holds 1.01 electrons, and the two across it 1.01 each on average; Cl2's p orbital along the axis of Vzz holds 1.01 electrons, and the two across it 1.01 each on average. These counts move charge from anions to cations, so they compare only between sites with like neighbours, and to about 0.03 electron. In our tests an imbalance of under 0.2 electron followed the gradient poorly.", "Where the asymmetry is near 1, Vzz's sign and axis say little.", "The remaining notes are on the crystal's structure and ground state.", "The crystal's relaxation moved far from the starting structure.", "Its volume ends 6% smaller than in the measured structure from which it began. The calculation leaves out thermal and zero-point expansion."]}, "run_times": {"this_property": ["r²SCAN+rVV10 single point with electric field gradients (58 atoms, 90 k-points): 28 s on 16 vCPUs (AMD EPYC).", "r²SCAN+rVV10 single point (58 atoms, 90 k-points): 41 s on 16 vCPUs (AMD EPYC).", "Together these used 18 vCPU-minutes."]}}